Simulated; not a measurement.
{"formula": "Mg4Ni5Sn6", "space_group": "R3m", "property": "plasma frequency and Fermi velocity", "method": {"name": "r²SCAN", "program": "The DFT code and BoltzTraP2 26.3.1", "known_error": "In our tests on 28 metals, its plasma frequencies missed the measured ones by 13% in the median and were mostly too high, most of all in the magnets Fe and FeSn, at 1.7 and 2.6 times the measured."}, "notes": ["BoltzTraP2 interpolated the bands from 4807 irreducible k-points. The sums over the Fermi surface are at 300 K, without spin–orbit coupling. The plasma frequency is Drude's, unscreened. All electrons are taken to have one mean free path λ, which isn't calculated. Correlations that make electrons heavier are left out.", "The remaining notes are on the crystal's structure and ground state.", "r²SCAN puts grey tin, the reference for Sn, about 0.1 eV per atom too far below white tin, the metal (against the real difference in Mehl et al., arXiv:2010.07168). So a metal's formation energy can be about 0.1 eV too high for each Sn atom, as our fit to measured intermetallics also finds, with a wide scatter. That changes its energy above the hull only where elemental Sn is a competing phase."], "structure": {"cell": {"a": 4.3, "c": 52.85}, "sites": [["Mg", "3a", 0, 0, 0], ["Mg", "3a", 0, 0, 0.1973], ["Mg", "3a", 0, 0, 0.3984], ["Mg", "3a", 0, 0, 0.7981], ["Ni", "3a", 0, 0, 0.0489], ["Ni", "3a", 0, 0, 0.2498], ["Ni", "3a", 0, 0, 0.4481], ["Ni", "3a", 0, 0, 0.6479], ["Ni", "3a", 0, 0, 0.8477], ["Sn", "3a", 0, 0, 0.0985], ["Sn", "3a", 0, 0, 0.3015], ["Sn", "3a", 0, 0, 0.4977], ["Sn", "3a", 0, 0, 0.5987], ["Sn", "3a", 0, 0, 0.6987], ["Sn", "3a", 0, 0, 0.8963]], "relaxed_in": "r²SCAN", "starting_structure": "a guess, made by putting other elements into another crystal's structure, and relaxing or resizing it with learned potentials"}, "values": {"plasma_frequency_eV": 5.92, "rms_fermi_velocity_1e5_m_per_s": 7.47, "resistivity_times_mean_free_path_1e-16_ohm_m2": 10.7, "lowest_plasma_frequency_eV": 5.28, "highest_plasma_frequency_eV": 6.21, "resistivity_times_mean_free_path_along_best_axis_1e-16_ohm_m2": 9.69, "resistivity_times_mean_free_path_along_worst_axis_1e-16_ohm_m2": 13.7}, "ground_state": {"method": "r²SCAN", "program": "dft", "energy_above_hull_meV_per_atom": 5, "magnetic_order": "none"}, "notes_on_the_results": {"notes": ["The plasma frequency is 6.21 eV in the ab plane and 5.28 along c, with a root mean square of 5.92. On their own k-mesh, these sums have 0.45 states per eV and atom at the Fermi level.", "The resistivity times λ is 9.69 × 10⁻¹⁶ Ω m² in the ab plane and 13.7 along c, with a harmonic mean of 10.7."]}, "run_times": {"this_property": ["r²SCAN single point with band energies, 16 runs (15 atoms, 196 k-points): from 14 s (bands at 33 k-points) to 2.3 min (bands at 962 k-points) on 16 vCPUs (AMD EPYC), summing to 20 min.", "BoltzTraP2, band interpolation and Boltzmann transport, 5 runs (15 atoms, 13 bands): from 7 s (33 irreducible k-points) to 28 s (1,633 irreducible k-points) on 4 vCPUs (AMD EPYC), summing to 66 s.", "BoltzTraP2, band interpolation and Boltzmann transport (15 atoms, 13 bands, 4,807 irreducible k-points): 88 s on 32 vCPUs (Intel Xeon).", "Together these used 6.1 vCPU-hours."]}}